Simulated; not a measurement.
{"formula": "Ge3SeS2", "space_group": "P2_1/m", "property": "point defect", "of": {"defect": "F on Se's site"}, "method": {"name": "HSE06 supercell at one k-point, with the atoms held where r²SCAN+rVV10 left them after a search in PBEsol, and corrected for its size", "program": "VASP 6.6.1, with our DFT code for the band gap and the permittivities, and pydefect 0.10.1 for the correction"}, "notes": ["Charges from +1 to −1 were calculated, in a supercell of 72 atoms whose images lie 11.6 Å apart. There, at one mean-value k-point, away from Γ, VASP relaxed eleven defect structures with PBEsol, and then, with r²SCAN+rVV10, the best at each charge that the defect held. A relaxation stops, often at its first step in the second functional, once it is predicted to gain under 4 meV more in the first or 8 meV in the second, and that gain is counted. One that runs out of steps may have up to 50 meV left. The size correction (after Kumagai and Oba) uses a static permittivity of 18 to 32 by axis.", "Only the nearest neighbours are listed, so longer bonds may be left out."], "caution": "The crystal's structure or ground state is in some doubt; see the notes after the results.", "structure": {"cell": {"a": 5.785, "b": 3.664, "c": 12.435, "beta": 98.87}, "sites": [["Ge", "2e", 0.1215, 0.25, 0.1519], ["Ge", "2e", 0.255, 0.25, 0.4931], ["Ge", "2e", 0.3393, 0.25, 0.8312], ["Se", "2e", 0.5227, 0.25, 0.2841], ["S", "2e", 0.7333, 0.25, 0.9491], ["S", "2e", 0.9478, 0.25, 0.6117]], "relaxed_in": "r²SCAN+rVV10", "starting_structure": "a calculated one from the Alexandria database"}, "values": {"host_band_gap_eV": 0.9, "stable_charges": [1, -1], "transition_levels": [{"charges": "+1/-1", "above_valence_band_eV": 0.66, "below_conduction_band_eV": 0.23}]}, "ground_state": {"method": "r²SCAN+rVV10", "program": "our DFT code", "energy_above_hull_meV_per_atom": 64, "magnetic_order": "none"}, "notes_on_the_results": {"notes": ["VASP then ran HSE06 on two of the defect's structures and on the perfect cell, with the atoms held. Those are the states that were stable in r²SCAN or might become so, and the hybrid hasn't tested any other charge. The valence-band top is the perfect cell's highest level, moved by r²SCAN's step from its k-point to the true top, and the gap of 0.9 eV is HSE06's by our DFT code.", "As the Fermi level rises through the gap, the defect's charge goes from +1 to −1. (+1/−1) lies 0.66 eV above the valence-band top and 0.23 eV below the conduction-band bottom. It takes more than one electron at once (negative U), and there the charge 0 lies 0.23 eV higher by a hydrogen-like estimate.", "Counting from the valence-band top, the study from r²SCAN+rVV10's energies, in the same gap, has (+1/−1) at 0.52 eV.", "At a charge of +1, it has 2 Ge at 2.06 Å, where Se had 3 Ge at 2.53 to 2.63 Å (of which 1 Ge is now 3.10 Å away), and lies 0.8 Å off the site. At a charge of −1, it has 1 Ge at 1.92 Å, where Se had 3 Ge at 2.53 to 2.63 Å (of which 3 Ge are now 3.09 to 3.36 Å away), and lies 1.2 Å off the site, and one Ge atom has moved 0.7 Å towards the defect's site.", "The remaining notes are on the crystal's structure and ground state.", "At its size, the gap in r²SCAN+rVV10 is typically 20 to 40% too narrow, by our tests, and can be under half the real one."], "on_the_method": {"known_error": "Twenty donors' levels were 0.13 eV from measured ones on average, but the eight deeper than 0.1 eV were 0.3 off and the worst 1.2."}}, "run_times": {"this_property": ["Our DFT code, r²SCAN single point, 2 runs (12 atoms): 9 s (40 k-points) and 20 s (144 k-points) on 4 vCPUs (AMD EPYC).", "Our DFT code, r²SCAN single point with band energies (12 atoms, 100 k-points, bands at 148 k-points): 15 s on 16 vCPUs (AMD EPYC).", "Our DFT code, r²SCAN single point with band energies, 2 runs (12 atoms, 100 k-points): 17 s (bands at 22 k-points) and 17 s (bands at 30 k-points) on 4 vCPUs (AMD EPYC).", "Our DFT code, HSE06 single point with band energies (12 atoms, 70 k-points, bands at 6 k-points): 3.4 min on 16 vCPUs (AMD EPYC).", "Our DFT code, r²SCAN single point with band energies (12 atoms, 70 k-points, bands at 4 k-points): 19 s on 4 vCPUs (AMD EPYC).", "Our DFT code, r²SCAN DFPT Γ-point phonons, permittivity and Born charges with their ground state (12 atoms, 100 k-points, further k-points of its own for the field's response): 1.7 min on 16 vCPUs (AMD EPYC).", "pydefect, finite-size charge corrections, 12 runs: 2 to 3 s each on 4 vCPUs (AMD EPYC), summing to 31 s.", "Its runs, timed or not, include those on the perfect crystal, and the semilocal search for the defect's structures."]}}